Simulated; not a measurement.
{"formula": "C4H4BaO6", "space_group": "P2_1/c", "property": "orbital make-up of the electronic states", "method": {"name": "r²SCAN+rVV10, with Löwdin's projections of the states", "program": "our DFT code", "known_error": "In our tests on 61 crystals, our DFT code and VASP agreed within 0.05 eV on a centre and 1 point on a share nine times in ten, but another choice of orbitals often changes a share by 10 to 60% of itself, and typically moves a centre by 0.1 eV, or by 0.3 for an early metal's d and 0.7 for a metal's p."}, "notes": ["Our DFT code projects the states on free atoms' orbitals, made orthogonal by Löwdin's method, and our own script averages over energy, so counts and shares are approximate.", "A shell's centre is the mean energy of the middle 80% of its filled states, over all its element's atoms, and its marks are the means around their 10% and 90% points. Its count includes its share of the bonds, so a formally empty shell has one too.", "What a shell has below the lowest energy that is counted, as in the 2s bands of N, O and F, is left out, so its count can be short.", "Energies are from the valence-band top, and states are counted down to −12 eV, or −17 for Ba 5p. A shell may have gaps between its marks, so its centre is a mean and needn't be a level. Weight in a distant band can pull a mark far out, and the centre too.", "The shares of the highest filled and the lowest empty state are means over any states that are degenerate with them. Those within 0.3 eV can differ, since a flatter band nearby can outweigh that state.", "The rest of the states lies in shells that aren't named, such as most elements' outer s, or in no orbital, as between the atoms. Most metals' empty p shells aren't projected on, so their neighbours' counts and shares take in part of that weight.", "The empty d shell of Ba is projected on for the shares, and not for the counts.", "The d shell of Ba is wide enough to take in part of the neighbours' states, so its weight in the filled states can be too high.", "These states are calculated without spin–orbit coupling, which would split Ba 5p.", "The remaining notes are on the crystal's structure and ground state.", "The gap in r²SCAN+rVV10 is typically 20 to 30% too narrow, by our tests."], "values": {"filled_shells": {"Ba 5p": {"electrons_per_atom": 6.0, "centre_eV": -10.18, "lower_mark_eV": -10.4, "upper_mark_eV": -8.4}, "H 1s": {"electrons_per_atom": 0.5, "centre_eV": -5.73, "lower_mark_eV": -9.7, "upper_mark_eV": -1.2}, "C 2p": {"electrons_per_atom": 2.2, "centre_eV": -5.58, "lower_mark_eV": -9.3, "upper_mark_eV": -1.4}, "O 2p": {"electrons_per_atom": 4.8, "centre_eV": -3.05, "lower_mark_eV": -7.4, "upper_mark_eV": -0.4}}, "shares_within_0.3_eV_of_the_valence_band_top_percent": {"O 2p": 81, "C 2p": 13, "H 1s": 1, "Ba 5d": 1, "the rest": 4}, "shares_within_0.3_eV_of_the_conduction_band_bottom_percent": {"C 2p": 48, "O 2p": 31, "H 1s": 8, "Ba 5d": 5, "the rest": 8}, "shares_of_the_highest_filled_state_percent": {"O 2p": 76, "C 2p": 17, "H 1s": 2, "Ba 5d": 1, "the rest": 5}, "shares_of_the_lowest_empty_state_percent": {"C 2p": 48, "O 2p": 31, "H 1s": 8, "Ba 5d": 5, "the rest": 8}}, "structure": {"cell": {"a": 8.138, "b": 10.184, "c": 7.183, "beta": 91.93}, "sites": [["Ba", "4e", 0.2401, 0.1159, 0.4104], ["H", "4e", 0.1109, 0.6353, 0.4238], ["H", "4e", 0.1678, 0.6528, 0.0657], ["H", "4e", 0.3991, 0.5862, 0.4774], ["H", "4e", 0.461, 0.0589, 0.7498], ["C", "4e", 0.1557, 0.0702, 0.8778], ["C", "4e", 0.1738, 0.5744, 0.3226], ["C", "4e", 0.3565, 0.6076, 0.3339], ["C", "4e", 0.3905, 0.7462, 0.8071], ["O", "4e", 0.103, 0.5929, 0.141], ["O", "4e", 0.1076, 0.151, 0.7557], ["O", "4e", 0.1991, 0.1001, 0.0422], ["O", "4e", 0.2893, 0.6654, 0.8659], ["O", "4e", 0.4457, 0.5335, 0.2045], ["O", "4e", 0.4756, 0.2158, 0.768]], "relaxed_in": "r²SCAN+rVV10", "starting_structure": "a measured one from the Crystallography Open Database"}, "ground_state": {"method": "r²SCAN+rVV10", "program": "our DFT code", "energy_above_hull_meV_per_atom": 128, "magnetic_order": "none"}, "notes_on_the_results": {"notes": ["The highest energy at which Ba 5p holds most of the states is −10.01 eV, and the next band begins 1.45 eV above that."]}, "run_times": {"this_property": ["Our DFT code, r²SCAN+rVV10 single point with density of states, 2 runs (60 atoms, 36 k-points, 336-point k-mesh for the density of states): 1.9 to 2.3 min each on 16 vCPUs (AMD EPYC).", "Of these, the runs added for the analysis of the shells (methods run: r²SCAN+rVV10) used 37 vCPU-minutes.", "Of these, the runs added for the analysis of the band edges (methods run: r²SCAN+rVV10) used 31 vCPU-minutes.", "A calculation may also rest on runs that weren't added for it."]}}